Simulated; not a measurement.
{"material": "amorphous SiO₂/largely crystalline HfO₂ with an oxide layer of Cs, at 3.6×10¹⁴ cations/cm²", "family": "thinner and thicker dipole layers between amorphous silica and largely crystalline hafnia", "design": {"dopant": "Cs", "codopant": null, "share": 50, "cations": 4}, "added_cations_1e14_per_cm2": {"Cs": 3.63}, "method": "Learned potentials made this structure. NEP89 quenched the two films, and PET-MAD relaxed them, and then, with every mass set to 25 u, melted the middle of the stack at 5000 K, held it at 3200 K for 4.5 ps, cooled it to 1400 K in 9 ps and then to 100 K, and relaxed it. r²SCAN at 500 eV (PAW, Γ point, dipole correction) then relaxed it for up to 12 steps, towards 0.12 eV/Å. Atoms tagged 0 stayed where the potentials put them, and those tagged 2 moved as one body. The undoped stacks' and crystalline oxides' values were calculated beforehand in the DFT code, with the same PAW files. A threshold shift is the vacuum step of a blank, which is the same stack with a layer of HfO₂, less this stack's. The blank's layer has as many cations as this one. What HSE06 adds to the blank is taken from a blank with eight. No cell was tested for whether bonds still join the silica to the hafnia.", "check_against_measurements": "At this dose the method failed its check. With La, Al and Y, mean shifts from the blank were 0.165 V off, where predicting no shift gives 0.166, though the three came out in the measured order. From the stack with no layer, which wasn't the check's zero, they were 0.05 V off. The measured values were interpolated or scaled from other doses, and the other elements and quantities are unchecked at this one. No measured shift was compared for Cs.", "limits": "There is no silicon channel, gate metal or fixed charge, and the layer was put at the interface by hand. The potentials have no explicit long-range electrostatics. PET-MAD's energies favour large dipoles more than r²SCAN's do, so it probably exaggerates differences between layers. The slab's free faces can set its gap. The melt's height is fixed by an assumed volume for each oxide, which the added thickness mostly repeats.", "note": "This is one small glass. Its step scatters from glass to glass by 0.6 to 1.2 V, depending on the layer, so only the mean of many is a prediction. A state's shares are as the DFT code divides it among the atoms, and another division would give other shares.", "zero_of_the_shifts": "The blank only adds HfO₂ to HfO₂, which should shift nothing, yet its vacuum step lies 0.21 ± 0.05 V from that of the stack with no layer, for an unknown cause. So the zero of these shifts is unsure by about that much, and those from the blank were mostly more negative than the measured ones.", "threshold_shift_of_all_cells_V": {"mean": -1.535, "standard_error": 0.116, "cells": 126, "mean_from_the_stack_with_no_layer": -1.317}, "r2SCAN": {"vacuum_step_hafnia_less_silica_eV": -0.159, "slab_gap_eV": 3.953, "highest_filled_state_shares": {"Si": 0.05, "O": 0.9, "Hf": 0.0, "Cs": 0.05}, "lowest_empty_state_shares": {"Si": 0.29, "O": 0.68, "Hf": 0.01, "Cs": 0.03}, "threshold_shift_V": -1.023, "largest_force_left_eV_per_angstrom": 0.257, "dopants": {"Cs": {"effective_coordination_number": 6.28, "oxygen_bond_angstrom": 3.126, "share_of_its_oxygens_on_Si": 0.52, "share_of_its_oxygens_on_Hf": 0.55}}, "Si_O_Si_bridges": 46, "oxygens_on_one_Si": 4, "O_O_bonds": 0}, "structure_from_the_learned_potentials": {"cell_angstrom": [10.5, 10.5, 29.0], "elements": "Si Si O O O Si O Si Si O O Si O O Si O O O O O O Si O O Si Si Si Si O O O Si O O O O Si O Si O O O O O Si O O O Si O O Si O Si O O Si O O O Si O Si O O O O O Si O Si O O O O Hf O Hf O Hf O O Hf O Hf Hf O O Hf O O O Hf O Hf O Hf O O O Hf O Hf O Hf Hf O Hf O O O O O O O O O O O O Hf O O O O Hf Hf O O Hf O O O Hf Hf Hf O Hf O O Hf O O O Cs Cs O O Cs Cs", "tags": "011011000100011110110110101111011001110111111100100100111010000011000100212111112222122221121212211111221112212111212121221212121222212221112211111111", "positions_angstrom": [[5.265, 9.789, 6.448], [7.48, 5.8, 9.454], [1.274, 5.991, 13.717], [4.364, 3.748, 6.853], [8.639, 5.552, 10.57], [1.752, 4.477, 14.101], [2.082, 4.79, 7.504], [4.171, 7.804, 8.461], [0.012, 1.104, 7.175], [3.441, 9.74, 12.179], [4.382, 6.175, 8.181], [0.307, 8.926, 6.183], [2.952, 1.602, 7.658], [9.362, 1.673, 13.267], [9.189, 8.458, 11.63], [8.063, 3.949, 13.816], [6.685, 5.766, 12.605], [5.263, 8.869, 7.826], [9.814, 3.587, 11.651], [9.593, 9.942, 12.098], [6.665, 4.502, 8.974], [3.701, 8.269, 11.557], [1.762, 2.917, 9.406], [0.81, 10.486, 6.287], [10.406, 0.443, 13.092], [8.231, 9.89, 6.42], [1.06, 6.642, 12.276], [6.47, 7.122, 11.81], [2.801, 4.048, 12.912], [1.278, 0.858, 12.296], [0.596, 0.721, 8.673], [6.518, 4.59, 13.704], [0.323, 3.658, 14.079], [3.448, 6.298, 5.812], [4.139, 8.991, 5.522], [7.661, 8.193, 12.111], [2.772, 0.644, 11.738], [6.863, 2.827, 11.019], [2.056, 1.378, 8.991], [2.384, 7.458, 11.921], [9.313, 8.337, 10.012], [0.313, 10.383, 14.535], [6.464, 6.85, 10.206], [5.413, 3.466, 13.275], [10.039, 4.755, 10.556], [3.784, 1.768, 12.245], [1.498, 8.148, 5.392], [10.365, 4.466, 8.98], [9.455, 3.286, 13.226], [6.758, 9.815, 5.762], [2.825, 8.132, 7.603], [5.87, 3.407, 9.982], [8.307, 6.558, 8.273], [2.994, 7.885, 5.995], [3.947, 8.205, 9.984], [2.774, 0.535, 10.126], [4.14, 3.362, 12.279], [8.932, 0.849, 6.812], [10.216, 7.521, 12.428], [9.318, 9.075, 5.494], [3.603, 5.219, 7.073], [0.397, 2.699, 7.064], [4.455, 2.186, 7.46], [5.073, 0.924, 6.622], [4.502, 3.96, 10.799], [0.803, 5.628, 11.054], [5.297, 2.321, 8.858], [10.45, 8.149, 7.602], [1.056, 3.74, 8.173], [5.051, 7.759, 12.293], [9.045, 8.014, 8.431], [8.076, 9.159, 7.853], [2.29, 5.52, 23.548], [4.129, 9.857, 17.835], [9.285, 5.52, 23.544], [7.525, 0.12, 19.44], [5.747, 9.49, 20.005], [4.223, 5.552, 19.496], [9.087, 6.559, 19.139], [9.48, 3.088, 18.091], [9.278, 2.711, 23.604], [2.284, 0.27, 23.554], [0.536, 1.562, 23.182], [0.54, 0.308, 21.598], [0.573, 0.973, 16.243], [9.292, 9.399, 22.084], [9.29, 0.271, 23.556], [0.535, 3.034, 21.796], [4.037, 6.81, 23.18], [0.517, 4.479, 17.795], [2.769, 7.557, 16.231], [5.787, 7.96, 23.607], [7.588, 5.309, 19.418], [5.783, 0.269, 23.54], [2.394, 8.526, 17.947], [7.545, 0.303, 21.598], [2.288, 4.147, 22.077], [9.375, 4.148, 19.99], [3.978, 4.859, 17.574], [0.858, 1.949, 18.302], [4.164, 6.092, 16.01], [6.04, 1.409, 19.169], [9.282, 4.145, 22.078], [7.523, 5.556, 21.598], [0.368, 5.706, 19.462], [4.241, 0.627, 19.437], [0.752, 9.911, 17.54], [5.78, 4.15, 22.081], [2.29, 2.712, 23.605], [3.81, 7.447, 18.925], [2.287, 7.962, 23.606], [9.044, 1.442, 19.168], [2.246, 9.917, 19.827], [3.48, 2.23, 18.626], [7.542, 8.28, 21.795], [9.463, 2.055, 16.36], [5.782, 5.518, 23.559], [9.348, 9.567, 19.984], [4.025, 0.301, 21.593], [2.347, 4.665, 19.82], [5.788, 9.391, 22.077], [5.78, 2.71, 23.605], [1.114, 7.323, 18.737], [4.038, 8.276, 21.787], [5.438, 7.567, 16.366], [4.032, 1.56, 23.174], [2.323, 3.391, 17.538], [4.034, 3.024, 21.78], [5.749, 4.334, 20.014], [7.536, 6.809, 23.182], [0.54, 8.28, 21.785], [0.542, 5.557, 21.593], [7.53, 3.03, 21.786], [0.37, 0.261, 19.448], [0.54, 6.814, 23.176], [2.289, 9.398, 22.079], [4.041, 5.553, 21.596], [5.658, 8.376, 18.166], [2.557, 4.617, 15.491], [7.268, 9.515, 17.81], [7.533, 1.564, 23.176], [9.292, 7.96, 23.608], [6.149, 6.619, 18.977], [7.858, 4.19, 17.799], [4.468, 9.975, 14.883], [8.155, 0.867, 9.947], [2.184, 2.046, 16.032], [5.805, 5.207, 15.018], [9.276, 7.535, 16.347], [6.063, 2.48, 16.48]]}, "structure_after_r2SCAN": {"cell_angstrom": [10.5, 10.5, 29.0], "elements": "Si Si O O O Si O Si Si O O Si O O Si O O O O O O Si O O Si Si Si Si O O O Si O O O O Si O Si O O O O O Si O O O Si O O Si O Si O O Si O O O Si O Si O O O O O Si O Si O O O O Hf O Hf O Hf O O Hf O Hf Hf O O Hf O O O Hf O Hf O Hf O O O Hf O Hf O Hf Hf O Hf O O O O O O O O O O O O Hf O O O O Hf Hf O O Hf O O O Hf Hf Hf O Hf O O Hf O O O Cs Cs O O Cs Cs", "tags": "011011000100011110110110101111011001110111111100100100111010000011000100212111112222122221121212211111221112212111212121221212121222212221112211111111", "positions_angstrom": [[5.265, 9.789, 6.448], [7.541, 5.753, 9.482], [1.448, 5.961, 13.714], [4.364, 3.748, 6.853], [8.701, 5.463, 10.588], [2.009, 4.46, 14.083], [2.082, 4.79, 7.504], [4.171, 7.804, 8.461], [0.012, 1.104, 7.175], [3.664, 9.728, 12.142], [4.382, 6.175, 8.181], [0.307, 8.926, 6.183], [2.952, 1.602, 7.658], [9.664, 1.562, 13.348], [9.27, 8.396, 11.654], [8.292, 3.794, 13.778], [6.858, 5.762, 12.831], [5.263, 8.869, 7.826], [9.978, 3.486, 11.645], [9.77, 9.856, 12.118], [6.665, 4.502, 8.974], [3.796, 8.22, 11.574], [1.766, 2.916, 9.402], [0.81, 10.486, 6.287], [10.664, 0.307, 13.109], [8.231, 9.89, 6.42], [1.153, 6.597, 12.28], [6.576, 7.03, 11.915], [2.94, 4.03, 12.808], [1.468, 0.808, 12.264], [0.596, 0.721, 8.673], [6.741, 4.428, 13.77], [0.563, 3.637, 14.082], [3.448, 6.298, 5.812], [4.139, 8.991, 5.522], [7.734, 8.169, 12.149], [2.955, 0.612, 11.692], [6.949, 2.795, 10.948], [2.056, 1.378, 8.991], [2.406, 7.517, 11.899], [9.334, 8.305, 10.019], [0.7, 10.11, 14.45], [6.545, 6.749, 10.314], [5.586, 3.44, 13.181], [10.122, 4.698, 10.582], [3.963, 1.759, 12.132], [1.498, 8.148, 5.392], [10.365, 4.466, 8.98], [9.722, 3.178, 13.243], [6.758, 9.815, 5.762], [2.825, 8.132, 7.603], [5.924, 3.389, 9.952], [8.307, 6.558, 8.273], [2.994, 7.885, 5.995], [4.023, 8.164, 9.994], [2.832, 0.516, 10.076], [4.291, 3.351, 12.232], [8.932, 0.849, 6.812], [10.254, 7.393, 12.428], [9.318, 9.075, 5.494], [3.603, 5.219, 7.073], [0.397, 2.699, 7.064], [4.455, 2.186, 7.46], [5.073, 0.924, 6.622], [4.607, 3.991, 10.766], [0.891, 5.582, 11.054], [5.297, 2.321, 8.858], [10.45, 8.149, 7.602], [1.056, 3.74, 8.173], [5.107, 7.621, 12.318], [9.045, 8.014, 8.431], [8.076, 9.159, 7.853], [2.952, 4.752, 23.561], [4.768, 9.113, 17.902], [9.948, 4.752, 23.558], [8.18, -0.652, 19.447], [6.405, 8.707, 20.005], [4.89, 4.75, 19.459], [9.744, 5.887, 19.169], [10.07, 2.403, 18.168], [9.941, 1.942, 23.617], [2.947, -0.499, 23.567], [1.199, 0.793, 23.195], [1.203, -0.46, 21.612], [1.174, 0.381, 16.273], [9.954, 8.631, 22.098], [9.953, -0.497, 23.569], [1.198, 2.266, 21.809], [4.7, 6.041, 23.194], [1.111, 3.796, 17.872], [3.222, 7.225, 16.121], [6.449, 7.191, 23.621], [8.229, 4.655, 19.454], [6.445, -0.499, 23.554], [2.976, 7.928, 17.95], [8.208, -0.466, 21.611], [2.951, 3.379, 22.09], [9.995, 3.45, 20.026], [4.526, 3.996, 17.575], [1.434, 1.258, 18.4], [4.53, 5.658, 16.253], [6.7, 0.64, 19.137], [9.945, 3.377, 22.092], [8.186, 4.788, 21.612], [1.001, 5.032, 19.503], [4.93, -0.141, 19.502], [1.366, 9.268, 17.535], [6.443, 3.381, 22.094], [2.952, 1.944, 23.618], [4.444, 6.449, 18.33], [2.95, 7.194, 23.62], [9.659, 0.708, 19.208], [2.885, 9.148, 19.846], [4.043, 1.422, 18.799], [8.204, 7.512, 21.809], [10.079, 1.441, 16.408], [6.445, 4.749, 23.572], [10.01, 8.825, 19.998], [4.688, -0.468, 21.606], [2.997, 3.871, 19.83], [6.451, 8.623, 22.09], [6.442, 1.942, 23.618], [1.852, 6.627, 18.849], [4.701, 7.508, 21.801], [5.985, 7.086, 16.241], [4.695, 0.792, 23.188], [2.913, 2.667, 17.801], [4.697, 2.256, 21.793], [6.408, 3.588, 19.997], [8.199, 6.041, 23.196], [1.203, 7.512, 21.799], [1.204, 4.789, 21.607], [8.192, 2.262, 21.799], [0.996, -0.451, 19.491], [1.203, 6.045, 23.19], [2.952, 8.63, 22.092], [4.704, 4.785, 21.61], [6.323, 7.671, 18.074], [2.918, 4.516, 15.39], [7.975, 8.742, 17.807], [8.195, 0.795, 23.19], [9.955, 7.192, 23.621], [6.742, 5.93, 19.026], [8.485, 3.545, 17.836], [4.951, 9.457, 14.902], [8.239, 0.801, 10.048], [2.741, 1.527, 16.117], [6.128, 4.741, 15.203], [9.978, 6.801, 16.308], [6.614, 1.993, 16.463]]}, "run_times": ["melt and quench of 2 cells with the learned potential PET-MAD, 64 runs (150 atoms): 2,106 to 4,467 s each on 4 vCPUs (AMD EPYC, Intel Xeon).", "r²SCAN relaxation, 127 runs (150 atoms): 109 to 1,030 s each on 16 vCPUs (AMD EPYC, Intel Xeon).", "HSE06 single point, 4 runs (150 atoms): 405 to 669 s each on 16 vCPUs (AMD EPYC, Intel Xeon)."]}